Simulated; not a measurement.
{"material": "amorphous Zr₅₄Al₄₆ oxynitride with 45% N", "family": "amorphous high-κ oxides", "design": {"base": "Zr", "second": "Al", "second_percent": 46, "third": null, "third_percent": 0, "fourth": null, "fourth_percent": 0, "nitrogen": 45}, "nominal_atomic_percent": {"Al": 18.81, "N": 26.59, "O": 32.5, "Zr": 22.09}, "method": "One cell of this glass, which learned potentials quenched from the melt and DFT then relaxed. One cell's values scatter about the glass's. Springs kept the hot anions from pairing. So fast a quench leaves more disorder than a real glass has, and the composition may really crystallise or unmix. VASP then calculated the cells in r²SCAN+rVV10 at one k-point, without spin. A cell counts as relaxed if no force is over 0.15 eV/Å. A learned potential proposes how the ions follow a strain or a field, and directions in which it slides are pinned. That can leave one cell's modulus a fifth too high. The moduli are Voigt's averages, an upper bound. Neighbours are counted within 1.32 times the cation's usual distance to its three nearest anions, and their means are over the cations. The mean bond length averages each kind of bond's median. The formation energy is from the elements' crystals and molecules, whose runs had their own cutoff and k-meshes, with no correction. The electrons' responses are plain r²SCAN's. The spectrum is of independent electrons on a finer mesh, with the empty bands raised by HSE06's shift. Tauc's line is fitted where α is 30,000 to 200,000 per cm, and no gap is given where it ends well below the cells' lowest transitions. The index is at 633 nm, from ε∞ in a finite field, with that spectrum's dispersion.", "check_against_measurements": {"summary": "Against measurements on dense films and bulk glasses of oxides and oxynitrides, this method's mean error, and its root-mean-square error in a change, were: density 1% low and 5% (45 cases); Young's modulus 18% low and 21% (29 cases); index 1% high and 3% (34 cases); dielectric constant κ 3% low and 37% (76 cases); Tauc gap 13% low and 23% (31 cases, and 1 with no value). Over amorphous materials of all sorts, they were 1% high and 2% for 50 bond lengths, and 1% high and 13% for 53 coordination numbers. No formation energy or thermal conductivity was compared.", "properties": {"density": {"bar": "met", "least_change_taken_as_resolved": "12%"}, "Young's modulus": {"bar": "missed, with an error in a change of 21% (23% among films), against a bar of 11% and 64% for predicting no change", "least_change_taken_as_resolved": "26%"}, "refractive index": {"bar": "missed, with an error in a change of 4.1% among films, against a bar of 3.5% and 19% for predicting no change", "least_change_taken_as_resolved": "7%"}, "dielectric constant κ": {"bar": "missed, with an error in a change of 37% (45% among films), against a bar of 15% and 90% for predicting no change", "least_change_taken_as_resolved": "57%"}, "Tauc gap": {"bar": "missed, with an error in a change of 23%, against a bar of 9% and 39% for predicting no change", "least_change_taken_as_resolved": "26%"}, "mean bond length": {"bar": "missed, with an error in a change of 2.7% among films, against a bar of 2% and 22% for predicting no change", "least_change_taken_as_resolved": "4%"}, "mean coordination number": {"bar": "missed, with an error in a change of 13% (15% among films), against a bar of 10% and 69% for predicting no change", "least_change_taken_as_resolved": "17%"}}}, "known_limit": "In the comparison with measurements, five of nine films with much La or Zr had a calculated κ of 1.6 to 1.8 times the measured one, though two of LaLuO₃ had a third too little. So a rise in κ that comes from adding either may not be real.", "atoms_in_the_cell": {"Al": 19, "N": 27, "O": 32, "Zr": 22}, "density_g_per_cm3": 4.636, "youngs_modulus_gpa": 161.354, "mean_coordination": 5.195, "mean_bond_length_angstrom": 2.041, "formation_energy_ev_per_atom": -2.506, "static_dielectric_constant": 20.623, "refractive_index": 2.301, "tauc_gap_ev": 3.57, "bulk_modulus_gpa": 145.689, "shear_modulus_gpa": 61.332, "electronic_dielectric_constant": 5.01, "hse06_gap_between_levels_at_gamma_ev": 3.684, "failures": [], "structure_from_the_learned_potential": {"cubic_cell_side_angstrom": 10.695, "positions_angstrom": {"Al": [[2.927, 1.462, 3.025], [6.412, 2.456, 5.728], [8.677, 7.403, 3.998], [4.859, 2.511, 8.374], [7.458, 6.324, 9.842], [5.777, 10.262, 7.408], [9.298, 3.03, 10.068], [6.138, 6.439, 2.337], [5.797, 7.272, 8.066], [7.371, 4.596, 4.098], [3.613, 7.975, 2.669], [4.412, 6.257, 0.422], [0.812, 6.727, 9.02], [1.688, 6.104, 1.111], [8.973, 6.733, 7.068], [10.546, 9.487, 2.416], [5.648, 8.624, 10.431], [5.846, 2.025, 2.908], [1.068, 8.348, 0.284]], "N": [[7.368, 6.365, 7.802], [2.448, 0.975, 4.766], [4.624, 3.141, 10.074], [7.823, 4.422, 9.826], [2.085, 7.813, 1.748], [8.9, 5.57, 3.813], [0.852, 5.431, 2.574], [0.263, 6.585, 0.044], [1.627, 8.146, 6.017], [5.066, 7.762, 1.558], [9.725, 0.049, 5.869], [3.977, 9.958, 7.001], [9.712, 3.671, 1.137], [9.955, 7.772, 2.73], [7.026, 0.733, 3.466], [6.662, 10.027, 0.541], [5.582, 6.721, 9.826], [6.0, 5.863, 4.14], [0.519, 2.587, 6.098], [0.028, 9.794, 0.574], [7.869, 3.55, 5.537], [10.021, 2.644, 3.652], [4.884, 5.037, 1.764], [4.456, 0.981, 2.176], [4.354, 9.094, 3.965], [0.421, 2.526, 9.349], [7.195, 8.491, 3.701]], "O": [[6.606, 1.997, 0.941], [4.149, 9.621, 10.337], [8.676, 2.46, 8.356], [3.176, 2.662, 7.786], [5.199, 2.829, 4.435], [8.345, 7.813, 10.293], [7.444, 5.928, 1.272], [6.627, 0.787, 6.264], [9.225, 7.863, 5.679], [1.794, 8.28, 9.301], [1.955, 3.056, 0.712], [9.418, 10.24, 8.529], [6.091, 8.953, 8.646], [5.864, 3.304, 7.218], [2.87, 5.536, 10.635], [3.406, 4.584, 5.71], [1.034, 9.505, 3.786], [1.833, 5.517, 8.203], [6.605, 9.035, 6.214], [5.368, 0.861, 8.674], [4.549, 7.029, 6.794], [9.217, 1.27, 0.264], [1.295, 1.196, 2.277], [7.076, 3.456, 2.716], [0.888, 5.644, 5.29], [3.256, 6.644, 3.957], [2.677, 0.9, 10.008], [1.194, 10.641, 7.679], [9.531, 5.05, 7.023], [9.493, 0.082, 3.023], [2.681, 3.222, 3.487], [10.238, 7.45, 8.044]], "Zr": [[5.987, 9.791, 2.509], [0.852, 1.148, 0.18], [2.484, 3.63, 9.607], [4.936, 0.902, 0.085], [2.529, 6.266, 6.448], [8.62, 1.886, 2.217], [7.833, 10.26, 4.998], [5.559, 7.758, 5.05], [2.917, 9.971, 8.709], [8.697, 9.766, 10.322], [4.154, 4.739, 3.732], [7.715, 4.217, 7.663], [10.293, 1.475, 7.662], [9.949, 4.217, 5.172], [0.248, 0.928, 4.419], [9.54, 5.874, 1.558], [6.303, 3.939, 0.534], [2.886, 9.733, 5.322], [0.971, 7.206, 3.848], [10.647, 9.152, 6.927], [0.74, 3.448, 2.308], [2.508, 2.73, 5.856]]}}, "structure_relaxed_by_dft": {"cubic_cell_side_angstrom": 10.689, "positions_angstrom": {"Al": [[2.923, 1.447, 3.022], [6.415, 2.435, 5.71], [8.674, 7.386, 4.005], [4.842, 2.507, 8.361], [7.458, 6.32, 9.842], [5.782, 10.254, 7.408], [9.285, 3.038, 10.061], [6.135, 6.428, 2.327], [5.801, 7.274, 8.057], [7.375, 4.582, 4.087], [3.619, 7.981, 2.655], [4.402, 6.264, 0.418], [0.794, 6.71, 9.027], [1.692, 6.111, 1.111], [8.961, 6.719, 7.068], [10.536, 9.489, 2.426], [5.662, 8.614, 10.425], [5.834, 2.019, 2.895], [1.049, 8.348, 0.286]], "N": [[7.358, 6.342, 7.802], [2.444, 0.98, 4.765], [4.602, 3.146, 10.055], [7.823, 4.424, 9.83], [2.078, 7.817, 1.751], [8.904, 5.558, 3.795], [0.885, 5.432, 2.583], [0.251, 6.59, 0.062], [1.634, 8.139, 6.01], [5.074, 7.76, 1.556], [9.733, 0.028, 5.87], [3.983, 9.954, 6.987], [9.722, 3.678, 1.137], [9.955, 7.769, 2.744], [7.021, 0.741, 3.487], [6.65, 10.034, 0.547], [5.579, 6.721, 9.817], [6.013, 5.856, 4.128], [0.507, 2.565, 6.068], [0.015, 9.799, 0.585], [7.872, 3.539, 5.531], [10.013, 2.65, 3.64], [4.886, 5.038, 1.751], [4.449, 0.965, 2.172], [4.359, 9.1, 3.952], [0.426, 2.533, 9.331], [7.194, 8.481, 3.71]], "O": [[6.57, 2.0, 0.945], [4.156, 9.596, 10.318], [8.662, 2.467, 8.361], [3.16, 2.654, 7.788], [5.207, 2.835, 4.419], [8.329, 7.83, 10.259], [7.446, 5.951, 1.249], [6.641, 0.773, 6.27], [9.209, 7.844, 5.685], [1.771, 8.271, 9.289], [1.932, 3.06, 0.695], [9.435, 10.255, 8.537], [6.113, 8.954, 8.644], [5.856, 3.276, 7.2], [2.863, 5.545, 10.626], [3.404, 4.586, 5.698], [1.055, 9.514, 3.778], [1.809, 5.494, 8.203], [6.59, 9.015, 6.22], [5.355, 0.86, 8.666], [4.549, 7.015, 6.792], [9.197, 1.295, 0.273], [1.287, 1.206, 2.284], [7.078, 3.444, 2.714], [0.896, 5.635, 5.283], [3.284, 6.656, 3.951], [2.664, 0.871, 10.031], [1.208, 10.635, 7.659], [9.521, 5.036, 7.027], [9.478, 0.076, 3.036], [2.698, 3.211, 3.475], [10.221, 7.433, 8.046]], "Zr": [[6.0, 9.786, 2.519], [0.852, 1.16, 0.189], [2.453, 3.653, 9.578], [4.919, 0.886, 0.089], [2.526, 6.261, 6.455], [8.612, 1.893, 2.226], [7.84, 10.238, 5.012], [5.554, 7.741, 5.038], [2.913, 9.957, 8.699], [8.679, 9.777, 10.32], [4.153, 4.737, 3.728], [7.696, 4.207, 7.649], [10.269, 1.472, 7.653], [9.95, 4.211, 5.177], [0.25, 0.935, 4.419], [9.53, 5.857, 1.571], [6.271, 3.933, 0.514], [2.899, 9.732, 5.31], [0.981, 7.213, 3.838], [10.646, 9.135, 6.946], [0.763, 3.466, 2.307], [2.509, 2.727, 5.852]]}}, "run_times": ["melt and quench on the learned potential PET-MAD-S 1.6 (with VASP's single points, to correct its pressure), 6 runs (98 to 100 atoms): 5,174 to 11,827 s each on 4 vCPUs (AMD EPYC).", "r²SCAN+rVV10 relaxation in VASP, 6 runs (98 to 100 atoms): 191 to 494 s each on 16 vCPUs (AMD EPYC, Intel Xeon).", "r²SCAN response to a field in VASP, 4 runs (98 to 100 atoms): 966 to 1,934 s each on 16 vCPUs (AMD EPYC).", "r²SCAN+rVV10 force constants in VASP, 4 runs (98 to 100 atoms): 424 to 688 s each on 16 vCPUs (AMD EPYC).", "r²SCAN+rVV10 elastic constants in VASP, 6 runs (98 to 100 atoms): 698 to 1,041 s each on 16 vCPUs (AMD EPYC).", "HSE06 levels in VASP, 4 runs (98 to 100 atoms): 141 to 228 s each on 16 vCPUs (AMD EPYC, Intel Xeon).", "r²SCAN optical spectrum in VASP, 4 runs (98 to 100 atoms): 498 to 698 s each on 16 vCPUs (AMD EPYC, Intel Xeon)."]}